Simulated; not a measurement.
{"formula": "YMnAlS4", "space_group": "Imma", "property": "refractive index and optical absorption", "method": {"name": "r²SCAN by independent particles, moved to HSE06's gap, without excitons, local fields, phonons or spin–orbit coupling", "program": "dft", "known_error": "We have no test on magnets, and in our tests on 54 other crystals with direct gaps over 1.2 eV, it missed the refractive index measured below the gap by 3% on average."}, "notes": ["The onsets share the error of HSE06's gap. In our tests on eight chalcogenides of divalent manganese, HSE06 missed the measured gap by 0.3 eV on average, and was about 1 eV too narrow in the one oxide.", "The remaining notes are on the crystal's structure and ground state.", "r²SCAN can choose the wrong magnetic order, or give one to a crystal that really has none."], "caution": "Some of these results are doubtful; see the notes after them.", "structure": {"cell": {"a": 7.486, "b": 7.561, "c": 10.574}, "sites": [["Y", "4a", 0, 0, 0], ["Mn", "4c", 0.25, 0.25, 0.25], ["Al", "4e", 0, 0.25, 0.6299], ["S", "8h", 0, 0.0072, 0.256], ["S", "8i", 0.2425, 0.25, 0.4971]], "relaxed_in": "r²SCAN", "starting_structure": "a calculated one from the Alexandria database"}, "values": {"refractive_index_at_long_wavelengths": 2.38, "electronic_permittivity": 5.67, "refractive_index_at_589_nm": 2.53, "refractive_index_at_589_nm_by_polarisation": {"along a": 2.5, "along b": 2.56, "along c": 2.52}, "birefringence_at_long_wavelengths": 0.042, "birefringence_at_589_nm": 0.059, "abbe_number": null, "onset_of_direct_absorption_at_1_per_μm_eV": 2.54, "onset_above_band_gap_eV": 1.03, "onset_of_direct_absorption_at_10_per_μm_eV": 3.52, "direct_absorption_at_589_nm_per_μm": 0.16, "efficiency_of_an_ideal_solar_cell_0.5_μm_thick_by_direct_absorption_percent": 8.4}, "ground_state": {"method": "r²SCAN", "program": "dft", "energy_above_hull_meV_per_atom": 75, "magnetic_order": "antiferromagnetic"}, "notes_on_the_results": {"notes": ["Every transition is moved up by 0.77 eV, which makes the least direct gap 1.51 eV, as in HSE06. That is also its band gap.", "The transition across r²SCAN's least direct gap is forbidden or nearly so: its Kane energy 2|p|²/m is under 0.01 eV. The first transition at that point whose mean Kane energy is 1 eV or more lies 2.52 eV higher.", "Direct absorption that is under 1 per μm, but can still matter in a thick piece, begins at the least direct gap of 1.51 eV.", "Some polarisation reaches 1 per μm at 2.48 eV, and at 2.61 eV all of them do, a spread of 0.14 eV. By axis, it is first reached at 2.48 eV along a, 2.61 eV along b and 2.58 eV along c.", "Up to 9 eV, the mean ε₂, smoothed by 0.1 eV, has peaks of 5.5 at 4.5 eV and 7.8 at 7.9 eV.", "Light of 589 nm lies above the direct gap, so the index there is the real part of a complex one, which we haven't tested and which can change fast with the wavelength. The mean index rises by 0.1290 from 656 to 486 nm, for an Abbe number of 11.8, which doesn't count, since the crystal absorbs at or near those wavelengths.", "Sunlight (AM1.5G) offers 28.5 mA/cm² above the band gap of 1.51 eV, of which a film 500 nm thick on a mirror, with no reflection at its front, absorbs 7.7. With only the radiative loss of a perfect absorber with that gap, a film's efficiency would be 8.4%. That is as uncertain as the absorption near the edge.", "The shift exceeds the gap that it corrects, so the strength of the absorption near the edge is uncertain. Where that absorption is strong, the index is uncertain too, even at long wavelengths. In a magnet one shift for all transitions is crude, and those within an ion's own shell, which colour many such crystals, are missing.", "The remaining notes are on the crystal's structure and ground state.", "Without a U, the gap in r²SCAN of a compound with moments on an open d shell can be several times too narrow."]}, "run_times": {"this_property": ["HSE06 single point with band energies (28 atoms, 18 k-points, bands at 7 k-points, spin-polarised): 48 s on 32 vCPUs (AMD EPYC).", "r²SCAN single point with independent-particle optics (28 atoms, 64 k-points, 259 bands, k·p interpolation between the k-points, spin-polarised): 2.2 min on 16 vCPUs (AMD EPYC).", "r²SCAN single point with independent-particle optics (28 atoms, 64 k-points, 1 k-point for the optics, 80 empty bands, spin-polarised): 79 s on 16 vCPUs (AMD EPYC).", "Together these used 82 vCPU-minutes."]}}